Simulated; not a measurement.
{"material": "amorphous Mo₅₅Ni₃₄Co₁₁", "nominal_atomic_percent": {"Co": 11.0, "Mo": 55.0, "Ni": 34.0}, "how_its_cells_were_made": "The learned potential PET-OMat-S 1.0 cooled 6 melts of about 100 atoms (starting temperature 1900 to 2300 K) at 15 to 150 K/ps, with its pressure corrected to DFT's, to 45% of their starting temperature, and then to 300 K in a few ps. VASP, in r²SCAN at one k-point, with collinear spin from a ferromagnetic start, then relaxed each glass's atoms and volume at 0 K. So fast a quench leaves more disorder than a real glass has, and the composition may really crystallise or unmix.", "cell": "Number 3 of 6. One cell's values scatter about the glass's.", "atoms_in_the_cell": {"Co": 10, "Mo": 54, "Ni": 33}, "structure": {"method": "A learned potential's quench, relaxed in r²SCAN by VASP.", "cubic_cell_side_angstrom": 10.948, "positions_angstrom": {"Co": [[0.65, 3.9, 8.5], [5.01, 7.96, 0.04], [6.2, 4.45, 2.82], [8.77, 2.91, 0.14], [2.42, 3.52, 4.41], [8.77, 8.96, 9.88], [5.38, 9.28, 1.89], [0.46, 8.34, 10.51], [6.14, 4.95, 6.99], [9.62, 8.11, 2.71]], "Mo": [[1.79, 5.62, 5.66], [9.46, 2.25, 6.24], [7.03, 7.09, 10.53], [4.93, 6.3, 8.77], [4.91, 5.29, 0.66], [10.38, 3.84, 4.13], [3.42, 4.17, 7.11], [9.59, 0.66, 10.21], [3.47, 7.98, 6.98], [9.43, 6.99, 0.53], [4.54, 10.1, 6.03], [4.93, 3.5, 9.21], [7.6, 3.74, 4.9], [5.05, 8.21, 4.33], [8.95, 8.39, 6.91], [10.26, 9.85, 1.04], [1.85, 6.29, 8.25], [3.56, 7.46, 1.99], [4.02, 3.09, 2.57], [7.8, 8.18, 4.28], [6.42, 6.92, 2.23], [2.65, 1.68, 5.9], [6.65, 1.2, 5.6], [0.48, 1.42, 4.41], [10.33, 4.46, 1.4], [4.0, 5.49, 3.55], [0.74, 7.16, 1.8], [7.24, 4.39, 9.57], [2.79, 7.21, 10.5], [0.7, 8.14, 6.78], [6.08, 2.88, 0.72], [0.54, 2.75, 10.64], [2.73, 4.56, 9.84], [6.89, 2.54, 7.57], [2.38, 7.87, 4.4], [6.47, 10.15, 10.53], [6.51, 10.5, 3.62], [8.47, 0.19, 7.84], [10.77, 9.86, 8.57], [4.73, 0.74, 1.66], [7.93, 6.52, 8.31], [8.73, 5.66, 3.23], [10.48, 5.54, 6.95], [3.33, 10.05, 3.31], [1.64, 10.22, 5.81], [4.56, 0.97, 9.89], [9.82, 10.36, 5.55], [0.42, 1.26, 7.64], [1.85, 0.79, 1.91], [10.54, 7.12, 4.68], [1.46, 0.3, 10.36], [7.66, 0.72, 1.44], [3.01, 10.81, 8.03], [10.3, 1.49, 1.84]], "Ni": [[5.01, 3.45, 5.12], [9.33, 2.63, 8.76], [1.81, 9.31, 1.31], [4.4, 1.15, 4.26], [8.39, 6.13, 5.77], [6.34, 5.94, 4.63], [4.58, 1.8, 7.24], [9.06, 10.29, 3.2], [0.84, 3.36, 6.23], [0.64, 5.79, 10.54], [6.24, 7.48, 6.52], [1.34, 3.17, 2.35], [2.09, 8.86, 8.93], [7.8, 9.03, 1.46], [6.84, 8.79, 8.41], [7.17, 1.54, 9.76], [3.69, 9.93, 0.13], [2.37, 5.08, 1.28], [4.35, 6.06, 5.9], [3.11, 2.57, 0.32], [8.32, 3.21, 2.44], [2.55, 2.27, 8.73], [7.03, 9.78, 6.11], [0.56, 9.73, 3.43], [4.57, 9.07, 8.94], [7.72, 5.02, 0.97], [10.32, 7.18, 8.84], [8.49, 4.32, 7.29], [1.23, 5.46, 3.32], [8.68, 1.5, 4.0], [6.35, 2.12, 3.27], [5.96, 0.04, 8.04], [9.63, 4.88, 9.64]]}}, "density": {"method": "The volume that VASP's r²SCAN gave after the learned potential's quench.", "known_error": "Against 31 measured amorphous metals it was 3% high on average, and its root-mean-square error in a change was 9%.", "g_per_cm3": 9.75}}